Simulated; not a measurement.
{"formula": "Hf3GeO8", "space_group": "I-42m", "property": "point defect", "of": {"defect": "Al on Ge's site"}, "method": {"name": "DD-RSH-CAM supercell at one k-point, with the atoms held where r²SCAN left them after a search in PBEsol, and corrected for its size", "program": "VASP 6.6.1, with our DFT code for the band gap and the permittivities, and pydefect 0.10.1 for the correction", "known_error": "Four deep acceptors' levels were 0.4 to 1.2 eV deeper than measured."}, "notes": ["Charges from +3 to −1 were calculated, in a supercell of 60 atoms whose images lie 9.5 Å apart. There, at one mean-value k-point, away from Γ, VASP relaxed 14 defect structures with PBEsol, and then, with r²SCAN, the best at each charge that the defect held. A relaxation stops, often at its first step in the second functional, once it is predicted to gain under 4 meV more in the first or 8 meV in the second, and that gain is counted. One that runs out of steps may have up to 50 meV left. The size correction (after Kumagai and Oba) uses a static permittivity of 15 to 26 by axis.", "The remaining notes are on the crystal's structure and ground state.", "The gap in r²SCAN is typically 20 to 30% too narrow, by our tests."], "caution": "Some of these results are doubtful; see the notes after them.", "structure": {"cell": {"a": 4.984, "c": 10.442}, "sites": [["Hf", "2a", 0, 0, 0], ["Hf", "4d", 0, 0.5, 0.25], ["Ge", "2b", 0, 0, 0.5], ["O", "8i", 0.1966, 0.1966, 0.1599], ["O", "8i", 0.2148, 0.2148, 0.4113]], "relaxed_in": "r²SCAN", "starting_structure": "a calculated one from the Materials Project"}, "values": {"host_band_gap_eV": 7.51, "stable_charges": [3, 1, -1], "transition_levels": [{"charges": "+3/+1", "above_valence_band_eV": 1.41, "below_conduction_band_eV": 6.09}, {"charges": "+1/-1", "above_valence_band_eV": 1.7, "below_conduction_band_eV": 5.81}]}, "ground_state": {"method": "r²SCAN", "program": "our DFT code", "energy_above_hull_meV_per_atom": 12, "magnetic_order": "none"}, "notes_on_the_results": {"notes": ["VASP then ran DD-RSH-CAM on five of the defect's structures and on the perfect cell, with the atoms held. Those are the states that were stable in r²SCAN or might become so, and the hybrid hasn't tested any other charge. The valence-band top is the perfect cell's highest level, moved by r²SCAN's step from its k-point to the true top, and the gap of 7.5 eV is DD-RSH-CAM's by our DFT code. These values leave out spin–orbit coupling, which narrows the ground state's gap by 0.04 eV. DD-RSH-CAM's share of exact exchange falls from 100% at short range to 22% at long range, which is the inverse of the crystal's electronic permittivity, and is half way between at 0.3 Å. Where a band edge is made of d levels whose shell isn't full, DD-RSH-CAM's gap can be far too wide: by 1 to 3 eV in the monoxides from MnO to NiO (Liu et al., 2020, J. Phys.: Condens. Matter 32, 015502). In our tests it is 0.7 eV too wide in TiO₂, whose shell is empty, and in LiCoO₂, whose cobalt has no moment, it is 6.5 eV where HSE06 gives 4.2.", "As the Fermi level rises through the gap, the defect's charge goes from +3 to +1, then −1. (+3/+1) lies 1.41 eV above the valence-band top and 6.09 eV below the conduction-band bottom. It takes more than one electron at once (negative U), and there the charge +2 lies 0.23 eV higher. (+1/−1) lies 1.70 eV above the valence-band top and 5.81 eV below the conduction-band bottom. It takes more than one electron at once (negative U), and there the charge 0 lies 0.32 eV higher.", "Counting from the valence-band top, the study from r²SCAN's energies, in HSE06's gap of 6.4 eV, has (+3/+2) at 0.52 eV; (+2/+1) at 0.69 eV; (+1/0) unsettled at 0.75 eV; (0/−1) at 0.89 eV. That puts (+3/+2) 5.87 eV, (+2/+1) 5.69 eV and (0/−1) 5.49 eV below HSE06's conduction-band bottom. That study's energy at a charge of 0 isn't plain r²SCAN's, whose self-interaction tends to spread a carrier. The trapped hole's energy is taken from its orbital, as calculated in the same structure without that carrier.", "At a charge of −1, it has 4 O at 1.80 Å, where Ge had 4 O at 1.77 Å. At a charge of +1, it has 5 O at 1.78 to 2.06 Å, where Ge had 4 O at 1.77 Å, and lies 0.5 Å off the site, and one O atom has moved 1.0 Å off its site. At a charge of +3, it has 5 O at 1.73 to 2.06 Å, where Ge had 4 O at 1.77 Å, and lies 0.7 Å off the site, and one O atom has moved 1.3 Å off its site.", "At a charge of +3, DD-RSH-CAM leaves a force of 2.0 eV/Å, net of any in the perfect cell, on an atom, so that state might gain up to some tenths of an eV by relaxing. With self-interaction taken out, the study in r²SCAN traps a hole 0.89 eV from the valence-band top, at a charge of 0. Methods can differ by half an eV or more on such a carrier, even on one structure.", "This Al has no valence electron left to give once the defect's charge is −1, so at +1 and +3 the further holes are on the host's atoms, some of which may have formed a new bond. Only the nearest neighbours are listed, so longer bonds may be left out.", "In the study in r²SCAN, the last hole at a charge of +3 is bound hardly more deeply, if at all, than one that traps itself in the perfect crystal, which gains 0.49 eV with its self-interaction avoided. So it may belong or pass to the host, and that charge may not be stable."]}, "run_times": {"this_property": ["Our DFT code, r²SCAN DFPT permittivity and Born charges with their ground state (12 atoms, 75 k-points, further k-points of its own for the field's response): 17 s on 4 vCPUs (Intel Xeon 6975P-C).", "Our DFT code, RPA@r²SCAN dielectric matrix at one q-point with its ground state (12 atoms, 9 k-points, 1,164 empty bands, 150 eV screening cutoff): 25 s on 16 vCPUs (AMD EPYC).", "Our DFT code, DD-RSH-CAM single point (12 atoms, 75 k-points): 24 s on 16 vCPUs (AMD EPYC).", "Our DFT code, DD-RSH-CAM's screened stand-in single point with band energies (12 atoms, 75 k-points, bands at 6 k-points): 72 s on 16 vCPUs (AMD EPYC).", "Our DFT code, HSE06 single point with band energies (12 atoms, 75 k-points, bands at 6 k-points): 70 s on 16 vCPUs (AMD EPYC).", "Our DFT code, r²SCAN single point with band energies (12 atoms, 147 k-points, bands at 4 k-points): 12 s on 4 vCPUs (Intel Xeon Platinum 8259CL).", "Our DFT code, r²SCAN DFPT Γ-point phonons, permittivity and Born charges with their ground state (12 atoms, 75 k-points, further k-points of its own for the field's response): 65 s on 4 vCPUs (Intel Xeon 6975P-C).", "pydefect, finite-size charge corrections, 23 runs: 1 to 4 s each on 4 vCPUs, summing to 62 s.", "Its runs, timed or not, include those on the perfect crystal, and the semilocal search for the defect's structures."]}}